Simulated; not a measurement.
{"formula": "BaSrLaBiO6", "space_group": "P-1", "property": "Seebeck coefficient against doping and temperature", "of": {"carriers": "electrons"}, "method": {"name": "Boltzmann equation at a constant relaxation time, on HSE06's bands with spin–orbit coupling, as our own script fitted them to its levels and r²SCAN's", "program": "The DFT code and BoltzTraP2 26.3.1", "known_error": "In our only tests with gaps over 1 eV in r²SCAN, on three oxides and TiCoSb, whose gaps reach 2.2 eV, it fell short of all 14 measured coefficients, typically by a third."}, "notes": ["BoltzTraP2 interpolated the bands from 428 k-points that symmetry leaves distinct, and misses further points near the edges by about 3 meV.", "Each mass is that of one parabolic band with as many electrons and the same conductivity or Seebeck coefficient.", "The values without an axis are for grains of all orientations side by side. In so low a symmetry the axes are the conductivity's principal ones, which are found anew at each doping and temperature.", "While one sign of carrier conducts, the coefficient depends on how the relaxation time changes with energy, and not on its length. The second set of values has scattering in proportion to the density of states, which in doped crystals missed measurements by more, nearly always falling short, and sometimes had the wrong sign.", "Doping only moves the Fermi level in the static crystal's bands, which is crude at 10²¹ per cm³. Phonon drag and polarons are left out, and whether the crystal can be so doped or so heated isn't calculated.", "The remaining notes are on the crystal's structure and ground state.", "The gap in r²SCAN is typically 20 to 30% too narrow, by our tests."], "caution": "The crystal's structure or ground state is in some doubt; see the notes after the results.", "values": {"net_doping_per_cm3": [1e+18, 1e+19, 1e+20, 1e+21], "seebeck_coefficient_microvolt_per_K": {"300 K": [-449, -260, -116, -38], "600 K": [-574, -378, -201, -75], "900 K": [-645, -447, -258, -105]}, "seebeck_coefficient_with_scattering_by_density_of_states_microvolt_per_K": {"300 K": [-364, -177, -53, -6], "600 K": [-476, -282, -116, -19], "900 K": [-546, -350, -167, -37]}, "seebeck_coefficient_by_axis_microvolt_per_K": {"best conducting": {"300 K": [-445, -256, -114, -38], "600 K": [-570, -375, -198, -74], "900 K": [-641, -444, -255, -104]}, "second": {"300 K": [-448, -259, -117, -39], "600 K": [-576, -380, -203, -77], "900 K": [-648, -450, -262, -107]}, "third": {"300 K": [-454, -265, -118, -37], "600 K": [-577, -381, -202, -73], "900 K": [-646, -448, -258, -104]}}, "conductivity_over_relaxation_time_1e18_per_ohm_m_s": {"300 K": [0.051, 0.5, 4.7, 36], "600 K": [0.046, 0.46, 4.4, 34], "900 K": [0.041, 0.41, 4.0, 32]}, "conductivity_over_relaxation_time_by_axis_1e18_per_ohm_m_s": {"best conducting": {"300 K": [0.057, 0.56, 5.1, 38], "600 K": [0.05, 0.5, 4.7, 36], "900 K": [0.044, 0.44, 4.2, 33]}, "second": {"300 K": [0.05, 0.5, 4.6, 37], "600 K": [0.046, 0.45, 4.4, 35], "900 K": [0.041, 0.41, 4.0, 33]}, "third": {"300 K": [0.045, 0.45, 4.4, 34], "600 K": [0.042, 0.42, 4.1, 32], "900 K": [0.038, 0.38, 3.7, 29]}}, "fermi_level_above_the_conduction_band_bottom_eV": {"300 K": [-0.06, 0.0, 0.1, 0.32], "600 K": [-0.2, -0.08, 0.07, 0.31], "900 K": [-0.36, -0.18, 0.01, 0.28]}, "conductivity_mass_in_electron_masses": {"300 K": [0.56, 0.56, 0.6, 0.78], "600 K": [0.61, 0.62, 0.64, 0.82], "900 K": [0.69, 0.69, 0.71, 0.89]}, "seebeck_mass_in_electron_masses": {"300 K": [0.71, 0.74, 0.93, 1.3], "600 K": [0.94, 0.95, 1.0, 1.3], "900 K": [1.1, 1.1, 1.1, 1.3]}, "highest_power_factor_over_relaxation_time_1e10_W_per_m_K2_s": {"300 K": 7.0, "600 K": 22, "900 K": 38}, "doping_at_that_power_factor_per_cm3": {"300 K": 3e+20, "600 K": 4e+20, "900 K": 5e+20}, "seebeck_coefficient_at_that_power_factor_microvolt_per_K": {"300 K": -79, "600 K": -117, "900 K": -141}, "with_a_coefficient_of_at_least_100_microvolt_per_K": {"highest_power_factor_over_relaxation_time_1e10_W_per_m_K2_s": {"300 K": 6.7}, "doping_at_that_power_factor_per_cm3": {"300 K": 1e+20}, "seebeck_coefficient_at_that_power_factor_microvolt_per_K": {"300 K": -101}}, "gap_of_these_bands_eV": 3.49}, "structure": {"cell": {"a": 6.12, "b": 6.2, "c": 8.705, "alpha": 90.3, "beta": 90.54, "gamma": 89.92}, "sites": [["Ba", "2i", 0.0079, 0.5333, 0.75], ["Sr", "2i", 0.4875, 0.0401, 0.7519], ["La", "1a", 0, 0, 0], ["La", "1h", 0.5, 0.5, 0.5], ["Bi", "1b", 0, 0, 0.5], ["Bi", "1e", 0.5, 0.5, 0], ["O", "2i", 0.1003, 0.0134, 0.2669], ["O", "2i", 0.1987, 0.2705, 0.547], ["O", "2i", 0.2244, 0.303, 0.9627], ["O", "2i", 0.2728, 0.8033, 0.5547], ["O", "2i", 0.3138, 0.7807, 0.947], ["O", "2i", 0.4237, 0.5462, 0.234]], "relaxed_in": "r²SCAN", "starting_structure": "a calculated one from the Materials Project"}, "ground_state": {"method": "r²SCAN", "program": "dft", "energy_above_hull_meV_per_atom": 11, "magnetic_order": "none"}, "notes_on_the_results": {"notes": ["The bands are r²SCAN's, corrected by a fit to HSE06's own levels at 49 k-points. Near the edges the fit misses a point that is left out of it by about 10 meV, on average.", "The bands have a gap of 3.49 eV, against a gap of 2.58 eV in r²SCAN with spin–orbit coupling. HSE06 places f bands only roughly, so these results would be unreliable if the narrow f bands of La lay near a band edge, which this calculation doesn't tell.", "Within 0.3 eV of their bottom, the conduction bands have minima at Γ (one valley), at the zone-boundary point k = (0.5, 0.5, 0) (one valley, 0.05 eV higher) and at the zone-boundary point k = (0.5, 0.5, 0) (one valley, 0.13 eV higher). Here k is in the reciprocal axes of the conventional cell. Near the valence band's top the fit misses one of HSE06's own levels by 45 meV. Valleys with a barrier of under 15 meV between them count as one.", "The highest power factor is sought among the dopings of 10¹⁷ to 10²¹ per cm³ that give the coefficient the carriers' own sign, and leave the Fermi level within 0.5 eV of the gap. At 300 K its coefficient is under 100 μV/K in size, so the carriers' own conduction of heat would leave a poor thermoelectric.", "The remaining notes are on the crystal's structure and ground state.", "Learned potentials relaxed some other structures of this formula and put them higher, and DFT didn't calculate them, so one may still be lower."]}, "run_times": {"this_property": ["r²SCAN+SOC single point with band energies, 8 runs (20 atoms, 36 k-points): from 26 s (bands at 27 k-points) to 1.8 min (bands at 75 k-points) on 16 vCPUs, summing to 9.6 min.", "Gaussian-process model of a hybrid's correction to the bands, 4 runs: 3 to 5 s each on 4 vCPUs (Intel Xeon), summing to 16 s.", "HSE06+SOC single point with band energies, 4 runs (20 atoms, 12 k-points, light settings): from 83 s (bands at 9 k-points) to 3.0 min (bands at 12 k-points) on 32 vCPUs (Intel Xeon), summing to 7.6 min.", "BoltzTraP2, band interpolation and Boltzmann transport (20 atoms, 20 bands, 428 irreducible k-points): 6 s on 4 vCPUs (Intel Xeon).", "BoltzTraP2, band interpolation and search for valleys (20 atoms, 20 bands, 428 irreducible k-points): 3 s on 4 vCPUs (Intel Xeon).", "Together these used 6.6 vCPU-hours."]}}